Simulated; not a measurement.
{"material": "amorphous Ge₄₃Te₅₇", "family": "selector and phase-change alloys", "design": {"base": "Te", "second": "Ge", "second_percent": 43, "third": null, "third_percent": 0, "fourth": null, "fourth_percent": 0}, "nominal_atomic_percent": {"Ge": 43.0, "Te": 57.0}, "method": "A learned potential (a NEP) cooled 6 melts of about 100 atoms (starting temperature 1200 K) at 0.7 to 6.3 K/ps, under 0.3 GPa, and another, PET-MAD, annealed them. r²SCAN+rVV10 then relaxed each glass's atoms and volume at 0 K. The melts were cooled under a load, which was chosen to bring six trial glasses near their measured densities. So fast a quench leaves more disorder than a real glass has, and the composition may really crystallise or unmix. VASP then calculated the cells in r²SCAN+rVV10 at one k-point, without spin. A cell counts as relaxed if no force is over 0.15 eV/Å. A learned potential proposes how the ions follow a strain or a field, and directions in which it slides are pinned. That can leave one cell's modulus a fifth too high. The moduli are Voigt's averages, an upper bound. Neighbours are counted within 0.4 Å of the sum of their covalent radii but not across four-membered rings, and their means are over the atoms. The mean bond length averages each kind of bond's median. The formation energy is from the elements' crystals and molecules, whose runs had their own cutoff and k-meshes, with no correction. The electrons' responses are plain r²SCAN's. The spectrum is of independent electrons on a finer mesh, with the empty bands raised by HSE06's shift. Tauc's line is fitted where α is 100,000 to 400,000 per cm. The index is at 1550 nm, from that spectrum alone. The index leaves out the defects' absorption, below the Tauc gap or under 0.25 eV in r²SCAN. A nearly gapless cell's index can be a fifth from the others'.", "check_against_measurements": {"summary": "Against measurements on chalcogenide films and glasses, this method's mean error, and its root-mean-square error in a change, were: density 3% low and 4% (32 cases, and 1 with no value); Young's modulus 14% low and 20% (32 cases); index 7% high and 11% (18 cases); dielectric constant κ 4% high and 24% (8 cases, and 2 with no value); Tauc gap 22% low and 29% (27 cases). Over amorphous materials of all sorts, they were 1% high and 2% for 50 bond lengths, and 1% high and 13% for 53 coordination numbers. Between like materials the Tauc gap did no better than predicting no change. There were too few cases to judge dielectric constant κ. No formation energy or thermal conductivity was compared.", "properties": {"density": {"bar": "met", "least_change_taken_as_resolved": "10%"}, "Young's modulus": {"bar": "missed, with an error in a change of 20%, against a bar of 13% and 44% for predicting no change", "least_change_taken_as_resolved": "22%"}, "refractive index": {"bar": "missed, with an error in a change of 11%, against a bar of 3.5% and 22% for predicting no change", "least_change_taken_as_resolved": "13%"}, "mean bond length": {"bar": "missed, with an error in a change of 2.7% among films, against a bar of 2% and 22% for predicting no change", "least_change_taken_as_resolved": "4%"}, "mean coordination number": {"bar": "missed, with an error in a change of 13% (15% among films), against a bar of 10% and 69% for predicting no change", "least_change_taken_as_resolved": "17%"}}, "failed": {"Tauc gap, between like materials": "an error in a change of 29%, against a bar of 9% and 24% for predicting no change"}}, "remarks": ["Tauc's line is fitted to the cells' mean r²SCAN spectrum of independent electrons, raised by that much, where α is 100,000 to 400,000 cm⁻¹."], "density_g_per_cm3": {"mean": 5.48, "standard_error": 0.021, "cells": 4}, "youngs_modulus_gpa": {"mean": 26.729, "standard_error": 0.894, "cells": 4}, "refractive_index": {"mean": 4.724, "standard_error": 0.039, "cells": 3}, "tauc_gap_ev": {"mean": 0.378, "standard_error": 0.101, "cells": 3}, "mean_coordination": {"mean": 2.89, "standard_error": 0.029, "cells": 4}, "mean_bond_length_angstrom": {"mean": 2.71, "standard_error": 0.006, "cells": 4}, "formation_energy_ev_per_atom": {"mean": 0.061, "standard_error": 0.003, "cells": 4}, "reuss_lower_bound_on_youngs_modulus_gpa": 24.925, "neighbours": {"Ge": {"Ge": {"number": 0.535, "median_distance_angstrom": 2.561}, "Te": {"number": 2.971, "median_distance_angstrom": 2.716}}, "Te": {"Ge": {"number": 2.241, "median_distance_angstrom": 2.716}, "Te": {"number": 0.184, "median_distance_angstrom": 2.886}}}, "spectrum": {"note": "Near and below the gap it includes the defect states that so fast a quench leaves.", "photon_energy_ev": [0.4, 0.9, 1.4, 1.9, 2.4, 2.9, 3.4], "epsilon_2": [7.615, 9.588, 13.108, 14.575, 15.292, 16.096, 16.011]}, "notes_on_the_results": {"remarks": ["3 of the 6 melts showed Bragg peaks at first, and ended amorphous only when cooled again, faster.", "2 of the 6 melts ended with crystallites or stacked layers, and are left out.", "Cell 1 gave no response to a field. Its gap in r²SCAN is under 0.25 eV, which is too narrow for a finite field.", "Cell 4 gave no response to a field. Its ε∞ was very uneven or far too large, as a level in the gap can make it, and is left out.", "HSE06's highest filled and lowest empty levels at Γ, which may be a defect's, lie 0.50, 0.72, 0.59 eV apart in the cells. It puts the six levels on each side of the gap 0.27 eV further apart, on average, than r²SCAN does.", "The cells' own indices are 4.695, 4.725, 4.793, and those cells' mean density is 5.471 g/cm³.", "These cells' mean spectrum absorbs at the index's wavelength (α is about 80,000 cm⁻¹), so that figure is the real part."]}, "run_times": ["melt and quench on a learned NEP in LAMMPS, and an anneal on PET-MAD-S 1.6, 6 runs (100 atoms): 816 to 1,167 s each on 4 vCPUs (Intel Xeon).", "r²SCAN+rVV10 relaxation in VASP, 4 runs (100 atoms): 527 to 2,730 s each on 16 vCPUs (AMD EPYC, Intel Xeon).", "r²SCAN response to a field in VASP, with no result: 60 s on 16 vCPUs (Intel Xeon).", "r²SCAN+rVV10 elastic constants in VASP, 4 runs (100 atoms): 691 to 1,778 s each on 16 vCPUs (AMD EPYC, Intel Xeon).", "HSE06 levels in VASP, 3 runs (100 atoms): 201 to 229 s each on 16 vCPUs (AMD EPYC, Intel Xeon).", "r²SCAN optical spectrum in VASP, 3 runs (100 atoms): 415 to 904 s each on 16 vCPUs (AMD EPYC).", "r²SCAN response to a field in VASP, 2 runs (100 atoms): 3,128 to 3,292 s each on 16 vCPUs (AMD EPYC).", "r²SCAN+rVV10 force constants in VASP, 2 runs (100 atoms): 483 to 620 s each on 16 vCPUs (AMD EPYC)."]}